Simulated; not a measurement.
{"formula": "K2TlBiF6", "space_group": "R3", "property": "refractive index and optical absorption", "method": {"name": "r²SCAN by independent particles, moved to HSE06's gap, without excitons, local fields, phonons or spin–orbit coupling", "program": "dft", "known_error": "In our tests on 54 crystals with direct gaps over 1.2 eV, it missed the refractive index measured below the gap by 3% on average, while Abbe numbers were about a quarter too high, and absorption near the edge was often only half the measured."}, "notes": ["If p, d or f levels of Tl and Bi form a band edge, spin–orbit coupling mixes them, which can brighten a weak or forbidden transition, though not one that parity forbids, and can shrink the spread between polarisations.", "The onsets share the error of HSE06's gap. In our tests on ten halides of Tl or Pb, HSE06 without spin–orbit coupling missed the measured gap by 0.3 eV on average, either way.", "In our tests on five halides of Tl or Pb, HSE06's gap with the coupling was 0.4 to 1.0 eV narrower than the measured one.", "Coordinates of k are in the reciprocal axes of the conventional cell.", "The remaining notes are on the crystal's structure and ground state.", "Without spin–orbit coupling, the gap in r²SCAN of a compound of Pb, Bi or Po can be far wider than the real one, as it is in PbTe and Bi₂Te₃.", "With spin–orbit coupling a gap in r²SCAN is usually too narrow, so it needn't be nearer the real one than the gap without."], "caution": "Some of these results are doubtful; see the notes after them.", "structure": {"cell": {"a": 6.666, "c": 15.768}, "sites": [["K", "3a", 0, 0, 0], ["K", "3a", 0, 0, 0.4927], ["Tl", "3a", 0, 0, 0.2284], ["Bi", "3a", 0, 0, 0.7245], ["F", "9b", -0.0161, 0.3683, 0.4462], ["F", "9b", 0.0911, 0.6706, 0.2982]], "relaxed_in": "r²SCAN", "starting_structure": "a calculated one from the Alexandria database"}, "values": {"refractive_index_at_long_wavelengths": 1.62, "electronic_permittivity": 2.61, "refractive_index_at_589_nm": 1.64, "birefringence_at_long_wavelengths": 0.006, "birefringence_at_589_nm": 0.006, "abbe_number": 33, "onset_of_direct_absorption_at_1_per_μm_eV": 5.77, "onset_above_band_gap_eV": 0.59, "onset_of_direct_absorption_at_10_per_μm_eV": 6.06, "direct_absorption_at_589_nm_per_μm": 0, "efficiency_of_an_ideal_solar_cell_0.5_μm_thick_by_direct_absorption_percent": 0.0}, "ground_state": {"method": "r²SCAN", "program": "dft", "energy_above_hull_meV_per_atom": 40, "magnetic_order": "none"}, "notes_on_the_results": {"notes": ["Every transition is moved up by 0.76 eV, which makes the least direct gap 5.60 eV, as in HSE06. The band gap in HSE06 is 5.18 eV, and without phonons nothing is absorbed between the two.", "The transition across r²SCAN's least direct gap, at the zone-boundary point k = (0, 0.5, 1), is weak: its Kane energy 2|p|²/m is 0.17 eV, as a mean over polarisations (0.24 across c and 0.03 along c). The first transition at that point whose mean Kane energy is 1 eV or more lies 0.55 eV higher.", "Some polarisation reaches 1 per μm at 5.72 eV, and at 5.86 eV all of them do, a spread of 0.14 eV. By axis, it is first reached at 5.72 eV across c and 5.86 eV along c.", "Up to 13 eV, the mean ε₂, smoothed by 0.1 eV, has peaks of 6.0 at 6.3 eV, 3.1 at 8.7 eV and 1.5 at 10.1 eV.", "Spin–orbit coupling, which is left out, narrows the least direct gap by 0.70 eV, and may move the onsets by as much."]}, "run_times": {"this_property": ["HSE06 single point with band energies (10 atoms, 3×3×3 k-mesh, bands at 1 k-point): 10 s on 16 vCPUs (Intel Xeon).", "r²SCAN single point with independent-particle optics (10 atoms, 98 k-points, 84 bands, k·p interpolation between the k-points): 18 s on 4 vCPUs (AMD EPYC).", "r²SCAN single point with independent-particle optics (10 atoms, 98 k-points, 1 k-point for the optics, 24 empty bands): 8 s on 4 vCPUs (AMD EPYC).", "Together these used 4.4 vCPU-minutes."]}}